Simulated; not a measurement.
{"formula": "Sr4HfO6", "space_group": "R-3c", "property": "spin–orbit splittings at the band edges", "method": {"name": "r²SCAN with spin–orbit coupling", "program": "dft", "known_error": "In our tests on 11 semiconductors with no atom heavier than tellurium, r²SCAN's split-off energies were typically 5% under the measured ones (in Carrier and Wei, arXiv:cond-mat/0403409), while its gaps are usually too narrow, and its spin splittings have had only one test against measurement (Sakano et al., arXiv:1205.3005)."}, "notes": ["The bands, and so the gap, were made self-consistent with spin–orbit coupling, with no atom moved.", "The crystal has an inversion, which with time reversal keeps every level twofold, so no band's spins are split.", "Coordinates of k are in the reciprocal axes of the conventional cell.", "The remaining notes are on the crystal's structure and ground state.", "The gap in r²SCAN is typically 20 to 30% too narrow, by our tests."], "structure": {"cell": {"a": 9.924, "c": 12.12}, "sites": [["Sr", "6a", 0, 0, 0.25], ["Sr", "18e", 0.3572, 0, 0.25], ["Hf", "6b", 0, 0, 0], ["O", "36f", 0.0271, 0.1838, 0.3984]], "relaxed_in": "r²SCAN", "starting_structure": "a calculated one from the Alexandria database"}, "values": {"r²SCAN_gap_without_the_coupling_eV": 4.33, "r²SCAN_gap_with_the_coupling_eV": 4.29, "valence_top_at": "Γ", "conduction_bottom_at": "zone-boundary point k = (0.5, 0.5, 0)", "valence_spin_splitting_meV": 0, "valence_spin_splitting_coefficient_α_eV_Å": 0, "conduction_spin_splitting_meV": 0, "conduction_spin_splitting_coefficient_α_eV_Å": 0}, "ground_state": {"method": "r²SCAN", "program": "dft", "energy_above_hull_meV_per_atom": 66, "magnetic_order": "none"}, "notes_on_the_results": {"notes": ["Without the coupling, neither edge is a threefold level that lies clear of the other bands, so no split-off energy is given."]}, "run_times": {"this_property": ["r²SCAN+SOC single point with band energies (22 atoms, 32 k-points, with a search for the band edges over many further k-points): 17 s on 16 vCPUs (AMD EPYC)."]}}